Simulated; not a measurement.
{"formula": "AmRe3O12", "space_group": "P6_3/m", "property": "Bader charges", "method": {"name": "r²SCAN, with Bader's analysis of the density", "program": "our DFT code", "known_error": "In our tests on over 100 crystals, our DFT code's and VASP's mean charges of an element differed by 0.01 e in the median, and by about 0.3 e at most, in perchlorates, where our DFT code's match a calculation with all the electrons."}, "notes": ["Sites are numbered by element in the order of the structure's list, and are given only where an element's atoms differ by 0.05 e or more.", "A Bader charge is not an oxidation state: in a salt it's usually smaller, and in an alloy it also counts how the atoms share the space.", "Our own script averages the atoms' charges, and gives any maximum of the density on a bond between two like atoms of a non-metal or metalloid to those atoms.", "The values leave out spin–orbit coupling.", "The remaining notes are on the crystal's structure and ground state.", "Rough estimates, from structures that learned potentials relaxed, put some other structures of this formula higher, and DFT didn't calculate them.", "Nearly all the compounds of Am from which the hull is built are copies of like elements' compounds, so a missing competing phase is likelier than usual.", "A partly filled 5f shell has several states in r²SCAN, and a calculation can end in one that is up to 0.1 eV per atom above the lowest, with another gap and another ranking of the magnetic orders. In our tests against measurement, r²SCAN bound trivalent americium too weakly, by about 0.8 eV for each Am atom, and tetravalent by 0.4. So it can make americium divalent where it really isn't.", "The ground state's moments on americium are the spins alone, without the orbital moments that spin–orbit coupling brings. In trivalent americium, the usual kind, the orbital moment cancels the spin, so americium may really have no moment.", "r²SCAN puts the filled 5f levels of americium too high and the empty ones too low, so the real gap may be much wider than r²SCAN's, as it was by 1.5 to 2 eV in our tests of three dioxides.", "The ground state's band edges weren't searched for again with spin–orbit coupling, so its gap with that may be too wide. The ground state's two gaps alone don't show whether spin–orbit coupling has inverted the bands.", "With spin–orbit coupling a gap in r²SCAN is usually too narrow, unless the bands are inverted, so it needn't be nearer the real one than the gap without.", "r²SCAN can choose the wrong magnetic order, or give one to a crystal that really has none."], "caution": "The crystal's structure or ground state is in some doubt; see the notes after the results.", "values": {"mean_charges_e": {"Am": 2.35, "Re": 2.96, "O": -0.94}, "charges_of_unlike_sites_e": {"O1": -0.95, "O2": -0.82, "O3": -0.99}, "mean_basin_volumes_Å3": {"Am": 16.3, "Re": 12.1, "O": 17.4}}, "structure": {"cell": {"a": 10.153, "c": 6.306}, "sites": [["Am", "2c", "1/3", "2/3", 0.25], ["Re", "6h", 0.396, 0.0898, 0.25], ["O", "6h", 0.1073, 0.4019, 0.25], ["O", "6h", 0.2759, 0.1609, 0.25], ["O", "12i", 0.1544, 0.6426, 0.5267]], "relaxed_in": "r²SCAN", "starting_structure": "a guess, made by putting other elements into another crystal's structure, with its cell estimated from like compounds, by learned potentials and a fit to DFT's volumes"}, "ground_state": {"method": "r²SCAN", "program": "our DFT code", "energy_above_hull_meV_per_atom": 0, "magnetic_order": "antiferromagnetic", "kind_of_order_is_decided_in_this_method": false}, "notes_on_the_results": {"notes": ["The basins leave out 7% of the cell, where the density is under 0.001 electrons per bohr³.", "The remaining notes are on the crystal's structure and ground state.", "The magnetic order is undecided, since the lowest states are too close to rank with confidence.", "The gap depends on the order: in r²SCAN and on the same k-points, another state, with a net moment of 6.0 μB per formula unit, has a gap that is 0.08 eV narrower.", "A distortion to a lower symmetry strains the crystal by up to 0.4% and shifts atoms by up to 0.04 Å, which is averaged out in the structure that is given."]}, "run_times": {"this_property": ["Our DFT code, r²SCAN single point with Bader charges (64 atoms, 48 k-points, spin-polarised): 15 min on 16 vCPUs (Intel Xeon)."]}}